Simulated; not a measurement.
{"formula": "Rb2MnGeCl6", "space_group": "Fm-3m", "property": "band gap", "method": {"name": "HSE06, without phonons or spin–orbit coupling", "program": "dft", "known_error": "We have no test on such magnets, and in our tests on 44 magnetic insulators of 3d metals HSE06 missed the measured gap by 0.7 eV on average."}, "notes": ["Whether the gap is direct is judged in the zone of the magnetic cell, which is twice as large as the crystal's primitive cell and folds its bands.", "Excitations within a partly filled d shell can absorb light far below this gap.", "The remaining notes are on the crystal's structure and ground state.", "r²SCAN+U+rVV10 can choose the wrong magnetic order, or give one to a crystal that really has none."], "structure": {"cell": {"a": 10.239}, "sites": [["Rb", "8c", 0.25, 0.25, 0.25], ["Mn", "4a", 0, 0, 0], ["Ge", "4b", 0.5, 0.5, 0.5], ["Cl", "24e", 0.2448, 0, 0]], "relaxed_in": "r²SCAN+U+rVV10 (U = 1.7 eV on Mn)", "starting_structure": "a calculated one from the Open Quantum Materials Database"}, "values": {"band_gap_eV": 3.43, "gap_type": "indirect", "least_direct_gap_eV": 3.53, "sizes_of_the_largest_moments_within_atomic_spheres_μB": {"Mn": 4.45}}, "ground_state": {"method": "r²SCAN+U+rVV10", "program": "dft", "energy_above_hull_meV_per_atom": 33, "band_gap_eV": 2.85, "magnetic_order": "antiferromagnetic"}, "run_times": {"this_property": ["HSE06 single point with band energies (20 atoms, 16 k-points, bands at 2 k-points, spin-polarised): 76 s on 16 vCPUs (Intel Xeon)."]}}